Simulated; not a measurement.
{"formula": "Li2(O2)Br2", "space_group": "C2/m", "property": "electric field gradients and quadrupole couplings", "method": {"name": "r²SCAN+rVV10", "program": "dft", "known_error": "In our tests on 74 crystals, none a known magnet or with a U, 83 quadrupole couplings lay typically 10% from the measured ones, but small ones can be far off, and in four salts with nearly degenerate d orbitals Fe's Mössbauer splittings were mostly 1.6 to 3 times too large."}, "notes": ["The gradients are for atoms at rest. Vzz is the tensor's principal value of largest size. A coupling is the size of eQVzz/h, for the isotope's tabulated quadrupole moment Q (Stone, IAEA, INDC(NDS)-0833, 2021).", "The gradients are those of the magnetic state, whose order, uneven filling of the orbitals or slight distortion can give a site a gradient or an asymmetry that the structure's symmetry forbids. Where it makes a site's atoms differ, the largest is given. An NQR line leaves out the hyperfine field of that order, which would split it.", "The remaining notes are on the crystal's structure and ground state.", "Where the moments lie on non-metals, the gap in r²SCAN+rVV10 can be far narrower than a hybrid functional's.", "r²SCAN+rVV10 can choose the wrong magnetic order, or give one to a crystal that really has none."], "caution": "The crystal's structure or ground state is in some doubt; see the notes after the results.", "values": {"sites": {"Li": {"Vzz_1e21_V_per_m2": 0.043, "asymmetry": 0.17, "isotope": "7Li", "quadrupole_coupling_size_MHz": 0.042, "highest_NQR_line_MHz": 0.021}, "Br": {"Vzz_1e21_V_per_m2": -2.9, "asymmetry": 0.2, "Vzz_axis": "towards a neighbouring Li", "isotope": "79Br", "quadrupole_coupling_size_MHz": 21.7, "highest_NQR_line_MHz": 10.9}, "O": {"Vzz_1e21_V_per_m2": 14.5, "asymmetry": 0.05, "isotope": "17O", "quadrupole_coupling_size_MHz": 8.97, "highest_NQR_line_MHz": 2.69}}}, "structure": {"cell": {"a": 5.321, "b": 5.287, "c": 8.536, "beta": 102.36}, "sites": [["Li", "4i", 0.2028, 0, 0.3606], ["Br", "4i", 0.3099, 0, 0.6743], ["O", "4i", 0.1053, 0, 0.0437]], "relaxed_in": "r²SCAN+rVV10", "starting_structure": "a calculated one from the Alexandria database"}, "ground_state": {"method": "r²SCAN+rVV10", "program": "dft", "energy_above_hull_meV_per_atom": 32, "magnetic_order": "antiferromagnetic"}, "notes_on_the_results": {"notes": ["By Löwdin's projections, Br's p orbital along the axis of Vzz holds 1.93 electrons, and the two across it 1.91 each on average. These counts move charge from anions to cations, so they compare only between sites with like neighbours, and to about 0.03 electron. In our tests an imbalance of under 0.2 electron followed the gradient poorly.", "The remaining notes are on the crystal's structure and ground state.", "The crystal's relaxation began in space group P2_1/c with 12 atoms in the primitive cell, and ended within 0.03 Å of the higher symmetry of space group C2/m.", "The crystal's strongest bonds, judged by their lengths, formed layers before its relaxation, and now form a three-dimensional network."]}, "run_times": {"this_property": ["r²SCAN+rVV10 single point with electric field gradients (12 atoms, 168 k-points, spin-polarised): 12 s on 16 vCPUs (AMD EPYC).", "r²SCAN+rVV10 single point (12 atoms, 168 k-points, spin-polarised): 29 s on 16 vCPUs (Intel Xeon).", "Together these used 11 vCPU-minutes."]}}